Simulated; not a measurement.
{"formula": "RhZn2In", "space_group": "I4/mmm", "property": "plasma frequency and Fermi velocity", "method": {"name": "r²SCAN", "program": "The DFT code and BoltzTraP2 26.3.1", "known_error": "In our tests on 28 metals, its plasma frequencies missed the measured ones by 13% in the median and were mostly too high, most of all in the magnets Fe and FeSn, at 1.7 and 2.6 times the measured."}, "notes": ["BoltzTraP2 interpolated the bands from 725 irreducible k-points. The sums over the Fermi surface are at 300 K, without spin–orbit coupling. The plasma frequency is Drude's, unscreened. All electrons are taken to have one mean free path λ, which isn't calculated. Correlations that make electrons heavier are left out."], "values": {"plasma_frequency_eV": 5.36, "rms_fermi_velocity_1e5_m_per_s": 8.0, "resistivity_times_mean_free_path_1e-16_ohm_m2": 13.9, "lowest_plasma_frequency_eV": 4.08, "highest_plasma_frequency_eV": 5.89, "resistivity_times_mean_free_path_along_best_axis_1e-16_ohm_m2": 11.6, "resistivity_times_mean_free_path_along_worst_axis_1e-16_ohm_m2": 23.1}, "structure": {"cell": {"a": 3.829, "c": 8.397}, "sites": [["Rh", "2a", 0, 0, 0], ["Zn", "4d", 0, 0.5, 0.25], ["In", "2b", 0, 0, 0.5]], "relaxed_in": "r²SCAN", "starting_structure": "a calculated one from the Alexandria database"}, "ground_state": {"method": "r²SCAN", "program": "dft", "energy_above_hull_meV_per_atom": 100, "magnetic_order": "none"}, "notes_on_the_results": {"notes": ["The plasma frequency is 5.89 eV in the ab plane and 4.08 along c, with a root mean square of 5.36. On their own k-mesh, these sums have 0.26 states per eV and atom at the Fermi level.", "The resistivity times λ is 11.6 × 10⁻¹⁶ Ω m² in the ab plane and 23.1 along c, with a harmonic mean of 13.9."]}, "run_times": {"this_property": ["r²SCAN single point with band energies, 5 runs (4 atoms, 800 k-points): from 11 s (bands at 114 k-points) to 21 s (bands at 725 k-points) on 4 vCPUs (Intel Xeon), summing to 83 s.", "BoltzTraP2, band interpolation and Boltzmann transport, 3 runs (4 atoms, 3 bands): from 5 s (114 irreducible k-points) to 8 s (725 irreducible k-points) on 4 vCPUs (AMD EPYC), summing to 18 s.", "Together these used 6.7 vCPU-minutes."]}}